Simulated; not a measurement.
{"formula": "Hf6Sn2Ge", "space_group": "P-62m", "property": "relaxed structure and formation energy", "method": {"name": "r²SCAN", "program": "dft", "known_error": "On alloys and other crystals with few anions or none in our tests, it missed measured formation enthalpies by 0.05 eV per atom and volumes by 1.5% on average. Its competing phases and elements may have used any of our builds. Put on one zero, their energies agreed within 0.13 meV per atom in nine of ten, but about one magnetic run in fifty ended in another state."}, "notes": ["A learned potential took the relaxation's first steps, and DFT finished it. No distortion of lower symmetry was looked for, except any that an order of spins or orbitals brings, so the crystal may be unstable against one.", "The values with spin–orbit coupling rest on a further run, with no atom moved. All the others leave it out.", "The hull is built from a list of measured and predicted phases of these elements, in the same method. Most of those were relaxed by a learned potential and then loosely by DFT, which in a few left the potential's cell as it was.", "In our tests the cohesive energies of 22 transition metals missed by 0.4 eV per atom on average, and a compound carries its elements' errors in proportion.", "The states at the Fermi level are averaged over about 0.1 eV.", "A label such as Hf1 counts that element's sites, in the structure's order.", "The formation energy is relative to hcp Hf, grey Sn and diamond Ge.", "Our list of phases has no other structure of this formula, so none was compared.", "r²SCAN puts grey tin, the reference for Sn, about 0.1 eV per atom too far below white tin, the metal (against the real difference in Mehl et al., arXiv:2010.07168). So a metal's formation energy can be about 0.1 eV too high for each Sn atom, as our fit to measured intermetallics also finds, with a wide scatter. That changes its energy above the hull only where elemental Sn is a competing phase."], "structure": {"cell": {"a": 7.596, "c": 3.804}, "sites": [["Hf", "3f", 0.2478, 0, 0], ["Hf", "3g", 0.6053, 0, 0.5], ["Sn", "2c", "1/3", "2/3", 0], ["Ge", "1b", 0, 0, 0.5]], "relaxed_in": "r²SCAN", "before_relaxation": {"source": "a calculated one from the Alexandria database", "space_group": "P-62m", "cell": {"a": 7.631, "c": 3.818}, "sites": [["Hf", "3f", 0.2479, 0, 0], ["Hf", "3g", 0.6068, 0, 0.5], ["Sn", "2c", "1/3", "2/3", 0], ["Ge", "1b", 0, 0, 0.5]]}}, "values": {"formation_energy_eV_per_atom": -0.519, "energy_above_hull_meV_per_atom": 0, "cohesive_energy_eV_per_atom": 5.92, "band_gap_eV": 0.0, "states_at_fermi_level_per_eV_per_atom": 0.33, "unenhanced_sommerfeld_coefficient_mJ_per_K2_per_mol_of_atoms": 0.78, "density_g_per_cm3": 12.06, "volume_Å3_per_atom": 21.12, "magnetic_order": "none", "formation_energy_with_spin_orbit_eV_per_atom": -0.521, "band_gap_with_spin_orbit_eV": 0.0, "states_at_fermi_level_with_spin_orbit_per_eV_per_atom": 0.34, "dimensions_of_bonding": 3, "is_polar": false, "nearest_neighbours_Å": {"Hf–Ge": 2.68, "Hf–Sn": 2.91}, "neighbours": {"Hf1": "2 Ge at 2.68 Å, 2 Sn at 2.91 Å and 8 Hf (4 at 3.24, 2 at 3.26 and 2 at 3.32 Å)", "Hf2": "1 Ge at 3.00 Å, 4 Sn at 3.01 Å and 6 Hf (4 at 3.24 and 2 at 3.32 Å)", "Sn": "9 Hf (3 at 2.91 and 6 at 3.01 Å)", "Ge": "9 Hf (6 at 2.68 and 3 at 3.00 Å) [tricapped trigonal prism]"}, "shortest_distances_of_other_pairs_Å": {"Sn–Sn": 3.8, "Ge–Ge": 3.8}, "lowest_mixture_of_other_formulas": [{"formula": "Hf5Sn3", "space_group": "P6_3/mcm", "share_of_atoms": 0.593, "formation_energy_eV_per_atom": -0.433, "structure_is_from": "the Materials Project"}, {"formula": "Hf2Ge", "space_group": "I4/mcm", "share_of_atoms": 0.333, "formation_energy_eV_per_atom": -0.718, "structure_is_from": "the Materials Project"}, {"formula": "Hf", "share_of_atoms": 0.074}], "energy_above_that_mixture_meV_per_atom": -23}, "notes_on_the_results": {"notes": ["The relaxed crystal is itself among the listed phases, one from Alexandria.", "No lower state came from starting with parallel spins."]}, "run_times": {"relaxation_and_ground_state": ["The learned potential PET-MAD, first guess at the structure, which DFT may not use (9 atoms): 15 s on 4 vCPUs (Intel Xeon).", "r²SCAN single point, 5 runs (9 atoms): from 13 s (225 k-points, spin-polarised, light settings) to 21 s (637 k-points) on 4 vCPUs, summing to 85 s.", "r²SCAN relaxation (9 atoms, 250 k-points, 6 steps): 19 s on 16 vCPUs (Intel Xeon).", "r²SCAN single point with band energies (9 atoms, 270 k-points, bands at 128 k-points): 12 s on 16 vCPUs (AMD EPYC).", "r²SCAN single point with density of states (9 atoms, 128 k-points, 1,024-point k-mesh for the density of states): 49 s on 4 vCPUs (Intel Xeon Platinum 8375C).", "r²SCAN+SOC single point with density of states (9 atoms, 128 k-points, 1,024-point k-mesh for the density of states): 36 s on 16 vCPUs (AMD EPYC).", "Together these used 28 vCPU-minutes."]}}